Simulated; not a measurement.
{"material": "amorphous SiO₂/largely crystalline HfO₂ with an oxide layer of 75% Zr and 25% Ta", "family": "dipole layers between amorphous silica and largely crystalline hafnia", "design": {"dopant": "Zr", "codopant": "Ta", "share": 25}, "added_cations_1e14_per_cm2": {"Ta": 1.81, "Zr": 5.44}, "method": "Learned potentials made this structure. NEP89 quenched the two films, and PET-MAD relaxed them, and then, with every mass set to 25 u, melted the middle of the stack at 5000 K, held it at 3200 K for 4.5 ps, cooled it to 1400 K in 9 ps and then to 100 K, and relaxed it. r²SCAN at 500 eV (PAW, Γ point, dipole correction) then relaxed it for up to 12 steps, towards 0.12 eV/Å. Atoms tagged 0 stayed where the potentials put them, and those tagged 2 moved as one body. The undoped stacks' and crystalline oxides' values were calculated beforehand in the DFT code, with the same PAW files. A threshold shift is the vacuum step of a blank, which is the same stack with a layer of HfO₂, less this stack's.", "check_against_measurements": "This method missed its check: for six elements, differences between mean shifts were 0.32 V off, where 0.25 was allowed and predicting no change gives 0.44. That supports a large change's direction, and not its size. The other quantities are unchecked. No measured shift was compared for Zr.", "limits": "There is no silicon channel, gate metal or fixed charge, and the layer was put at the interface by hand. The potentials have no explicit long-range electrostatics. PET-MAD's energies favour large dipoles more than r²SCAN's do, so it probably exaggerates differences between layers. The slab's free faces can set its gap. The melt's height is fixed by an assumed volume for each oxide, which the added thickness mostly repeats.", "note": "This is one small glass. Its step scatters from glass to glass by 0.6 to 1.2 V, depending on the layer, so only the mean of many is a prediction. A state's shares are as the DFT code divides it among the atoms, and another division would give other shares.", "zero_of_the_shifts": "The blank only adds HfO₂ to HfO₂, which should shift nothing, yet its vacuum step lies 0.26 ± 0.05 V from that of the stack with no layer, for an unknown cause. So the zero of these shifts is unsure by about that much, and those from the blank were mostly more negative than the measured ones. This layer's mean shift is negative from the blank and positive from the stack with no layer, so the calculation doesn't show which way it moves a threshold.", "threshold_shift_of_all_cells_V": {"mean": -0.126, "standard_error": 0.059, "cells": 127, "mean_from_the_stack_with_no_layer": 0.139}, "r2SCAN": {"vacuum_step_hafnia_less_silica_eV": -1.504, "slab_gap_eV": 4.133, "highest_filled_state_shares": {"O": 0.94, "Si": 0.01, "Hf": 0.05, "Zr": 0.0, "Ta": 0.0}, "lowest_empty_state_shares": {"O": 0.34, "Si": 0.0, "Hf": 0.1, "Zr": 0.1, "Ta": 0.46}, "threshold_shift_V": 0.214, "largest_force_left_eV_per_angstrom": 0.099, "dopants": {"Ta": {"effective_coordination_number": 4.97, "oxygen_bond_angstrom": 1.929, "share_of_its_oxygens_on_Si": 0.0, "share_of_its_oxygens_on_Hf": 0.67}, "Zr": {"effective_coordination_number": 5.4, "oxygen_bond_angstrom": 2.093, "share_of_its_oxygens_on_Si": 0.14, "share_of_its_oxygens_on_Hf": 0.52}}, "Si_O_Si_bridges": 43, "oxygens_on_one_Si": 10, "O_O_bonds": 0}, "structure_from_the_learned_potentials": {"cell_angstrom": [10.5, 10.5, 30.0], "elements": "O Si O Si O O O Si Si Si Si O O O O O O O Si O O O O O O O O Si Si O O O Si Si Si Si O O O O O Si O Si Si O O Si O O O Si Si Si O O Si O O O O O O O O O O Si Si O O Si O O O Hf Hf O O O O Hf Hf O O Hf O O O Hf Hf O Hf O O O O O O Hf Hf Hf O Hf Hf O O O O O O O O O Hf Hf Hf O O O O Hf Hf O O O Hf O O Hf O Hf Hf O Hf O O O O Hf O O O O O O O Zr O O O Zr O O O Zr O Ta O Zr O O Zr O O O O Zr Ta", "tags": "0001110010001000011100110010001011000011000011100001111111001111101111101221112211222212211111211122221112111111111222212222221111212121221222221111111111111111111111111", "positions_angstrom": [[5.39, 8.342, 6.126], [2.246, 3.444, 6.209], [2.34, 6.485, 8.194], [4.541, 7.701, 11.859], [9.076, 5.454, 10.846], [5.2, 4.519, 12.779], [1.194, 2.421, 5.492], [0.856, 8.887, 6.708], [7.832, 4.598, 10.337], [4.861, 2.137, 6.824], [2.404, 6.354, 6.564], [0.125, 1.775, 7.817], [9.574, 9.62, 10.796], [1.341, 10.381, 6.27], [5.27, 7.155, 8.441], [6.27, 3.005, 6.836], [5.158, 4.375, 8.684], [3.58, 3.809, 10.622], [1.0, 2.455, 11.733], [6.131, 1.518, 15.759], [3.773, 2.955, 5.917], [7.704, 4.504, 8.72], [5.728, 7.169, 12.885], [10.17, 1.514, 11.871], [3.962, 6.274, 6.196], [1.108, 8.76, 8.305], [2.146, 8.263, 10.541], [6.443, 4.4, 7.689], [5.823, 9.786, 6.739], [7.312, 9.922, 6.15], [7.42, 0.488, 10.492], [1.628, 7.661, 5.969], [2.379, 4.083, 19.871], [6.368, 5.628, 12.605], [0.986, 2.712, 8.797], [5.941, 8.342, 9.297], [6.418, 5.698, 6.697], [5.719, 9.681, 8.368], [3.505, 8.624, 12.666], [5.514, 6.303, 18.617], [4.353, 1.982, 8.375], [0.433, 1.247, 6.313], [5.031, 0.62, 6.266], [8.786, 10.09, 6.703], [1.932, 8.508, 12.159], [5.173, 8.556, 10.677], [3.935, 6.313, 11.288], [1.553, 7.498, 9.207], [9.752, 8.802, 6.44], [9.444, 0.815, 5.851], [1.853, 4.984, 5.874], [3.828, 4.801, 11.895], [0.086, 5.017, 10.583], [10.077, 10.416, 12.139], [4.839, 4.039, 17.128], [1.34, 7.402, 13.192], [6.965, 1.838, 11.261], [7.931, 3.116, 10.97], [0.121, 3.906, 9.444], [8.699, 10.322, 8.318], [7.532, 8.392, 9.642], [2.684, 4.816, 12.984], [7.498, 5.753, 13.738], [0.683, 6.403, 10.039], [1.555, 2.048, 10.198], [2.088, 3.343, 7.808], [0.576, 4.065, 11.817], [8.314, 9.835, 9.808], [4.614, 3.095, 9.566], [6.66, 5.502, 11.015], [6.902, 1.531, 12.841], [5.295, 6.881, 6.839], [0.287, 8.846, 18.736], [7.734, 0.547, 24.504], [7.406, 9.297, 22.691], [7.121, 7.567, 19.159], [9.799, 9.236, 20.442], [8.623, 0.435, 20.632], [10.174, 0.552, 24.453], [4.877, 9.303, 22.494], [6.025, 7.422, 20.868], [4.718, 5.749, 20.447], [1.043, 4.047, 22.98], [2.483, 4.045, 24.506], [4.924, 7.551, 24.453], [8.879, 5.797, 24.08], [8.906, 4.037, 20.484], [7.734, 4.047, 24.508], [2.156, 2.297, 22.692], [4.716, 2.388, 20.427], [1.941, 7.486, 19.076], [0.443, 2.258, 18.711], [7.518, 0.494, 14.414], [6.007, 0.68, 20.867], [2.484, 0.546, 24.506], [5.557, 1.798, 18.575], [0.72, 5.4, 15.352], [3.494, 0.69, 20.502], [7.406, 2.298, 22.692], [3.628, 5.796, 24.081], [3.629, 9.295, 24.079], [6.293, 4.048, 22.981], [0.751, 0.269, 17.114], [9.736, 5.802, 20.251], [4.374, 9.324, 20.384], [2.156, 9.297, 22.691], [8.315, 9.3, 18.566], [3.416, 2.51, 15.347], [0.726, 0.503, 20.676], [5.946, 4.056, 20.781], [5.823, 9.289, 18.98], [8.437, 7.536, 16.187], [8.803, 0.475, 16.116], [8.623, 7.583, 20.616], [9.672, 2.245, 20.302], [1.042, 0.547, 22.98], [8.88, 2.297, 24.081], [10.174, 4.052, 24.45], [10.128, 2.304, 22.496], [8.433, 6.154, 18.559], [7.734, 7.547, 24.505], [1.044, 7.547, 22.978], [8.879, 9.297, 24.08], [2.483, 7.545, 24.504], [10.128, 9.306, 22.494], [10.127, 5.806, 22.494], [6.988, 7.407, 14.834], [0.748, 2.356, 15.519], [2.766, 9.36, 19.063], [2.008, 0.77, 19.018], [2.156, 5.795, 22.691], [7.115, 0.474, 19.191], [6.293, 7.547, 22.98], [9.22, 4.006, 16.701], [6.293, 0.546, 22.979], [0.736, 7.5, 20.833], [7.406, 5.796, 22.694], [10.175, 7.552, 24.45], [2.98, 5.376, 19.024], [3.629, 2.296, 24.082], [4.878, 2.303, 22.497], [4.924, 4.051, 24.452], [4.924, 0.548, 24.452], [4.877, 5.806, 22.496], [3.477, 7.459, 20.483], [3.497, 4.078, 21.051], [2.96, 7.263, 17.24], [9.755, 9.27, 16.998], [1.884, 2.262, 13.077], [5.576, 2.306, 10.588], [3.239, 5.463, 15.465], [1.983, 3.862, 14.542], [0.952, 4.163, 20.638], [8.421, 1.884, 18.595], [5.558, 6.815, 15.996], [1.893, 7.245, 15.132], [0.453, 5.99, 18.561], [4.298, 5.901, 17.005], [1.095, 9.876, 12.372], [9.775, 5.885, 16.863], [2.912, 2.722, 19.125], [9.105, 10.214, 13.412], [2.097, 0.722, 15.573], [2.213, 9.35, 15.111], [3.347, 0.858, 17.226], [0.381, 7.748, 16.342], [6.647, 9.297, 14.528], [9.805, 2.16, 16.988], [4.759, 2.182, 16.766]]}, "structure_after_r2SCAN": {"cell_angstrom": [10.5, 10.5, 30.0], "elements": "O Si O Si O O O Si Si Si Si O O O O O O O Si O O O O O O O O Si Si O O O Si Si Si Si O O O O O Si O Si Si O O Si O O O Si Si Si O O Si O O O O O O O O O O Si Si O O Si O O O Hf Hf O O O O Hf Hf O O Hf O O O Hf Hf O Hf O O O O O O Hf Hf Hf O Hf Hf O O O O O O O O O Hf Hf Hf O O O O Hf Hf O O O Hf O O Hf O Hf Hf O Hf O O O O Hf O O O O O O O Zr O O O Zr O O O Zr O Ta O Zr O O Zr O O O O Zr Ta", "tags": "0001110010001000011100110010001011000011000011100001111111001111101111101221112211222212211111211122221112111111111222212222221111212121221222221111111111111111111111111", "positions_angstrom": [[5.39, 8.342, 6.126], [2.246, 3.444, 6.209], [2.34, 6.485, 8.194], [4.508, 7.634, 11.782], [9.085, 5.444, 10.85], [5.075, 4.47, 12.749], [1.194, 2.421, 5.492], [0.856, 8.887, 6.708], [7.875, 4.544, 10.323], [4.861, 2.137, 6.824], [2.404, 6.354, 6.564], [0.125, 1.775, 7.817], [9.584, 9.519, 10.75], [1.341, 10.381, 6.27], [5.27, 7.155, 8.441], [6.27, 3.005, 6.836], [5.158, 4.375, 8.684], [3.542, 3.739, 10.563], [0.933, 2.345, 11.679], [5.994, 1.428, 15.515], [3.773, 2.955, 5.917], [7.704, 4.504, 8.72], [5.702, 7.074, 12.771], [10.1, 1.419, 11.82], [3.962, 6.274, 6.196], [1.108, 8.76, 8.305], [2.186, 8.291, 10.486], [6.443, 4.4, 7.689], [5.823, 9.786, 6.739], [7.312, 9.922, 6.15], [7.423, 0.427, 10.482], [1.628, 7.661, 5.969], [2.282, 4.007, 19.53], [6.304, 5.504, 12.583], [0.986, 2.712, 8.797], [5.941, 8.342, 9.297], [6.418, 5.698, 6.697], [5.719, 9.681, 8.368], [3.465, 8.496, 12.652], [5.407, 6.248, 18.295], [4.353, 1.982, 8.375], [0.433, 1.247, 6.313], [5.031, 0.62, 6.266], [8.786, 10.09, 6.703], [1.906, 8.484, 12.089], [5.158, 8.567, 10.669], [3.932, 6.265, 11.149], [1.553, 7.498, 9.207], [9.752, 8.802, 6.44], [9.444, 0.815, 5.851], [1.853, 4.984, 5.874], [3.757, 4.774, 11.797], [0.098, 4.994, 10.612], [10.047, 10.322, 12.098], [4.733, 3.972, 16.873], [1.208, 7.343, 12.983], [7.017, 1.823, 11.183], [8.046, 3.038, 10.869], [0.121, 3.906, 9.444], [8.699, 10.322, 8.318], [7.528, 8.354, 9.624], [2.546, 4.834, 12.797], [7.396, 5.634, 13.748], [0.731, 6.376, 10.078], [1.519, 1.989, 10.166], [2.088, 3.343, 7.808], [0.486, 3.949, 11.829], [8.32, 9.786, 9.784], [4.628, 3.086, 9.543], [6.654, 5.345, 11.019], [6.925, 1.577, 12.762], [5.295, 6.881, 6.839], [0.185, 8.763, 18.413], [7.64, 0.454, 24.17], [7.312, 9.204, 22.356], [7.045, 7.476, 18.814], [9.678, 9.163, 20.121], [8.488, 0.347, 20.352], [10.081, 0.459, 24.119], [4.783, 9.21, 22.16], [5.943, 7.322, 20.529], [4.64, 5.666, 20.122], [0.95, 3.954, 22.645], [2.389, 3.953, 24.172], [4.83, 7.458, 24.118], [8.786, 5.704, 23.745], [8.813, 3.943, 20.24], [7.64, 3.954, 24.174], [2.063, 2.204, 22.357], [4.6, 2.3, 20.102], [1.827, 7.419, 18.794], [0.324, 2.202, 18.431], [7.407, 0.415, 14.266], [5.882, 0.579, 20.543], [2.39, 0.453, 24.171], [5.433, 1.695, 18.281], [0.558, 5.338, 15.11], [3.37, 0.614, 20.171], [7.312, 2.205, 22.358], [3.534, 5.703, 23.746], [3.535, 9.202, 23.745], [6.2, 3.955, 22.646], [0.62, 0.228, 16.812], [9.628, 5.704, 19.956], [4.272, 9.25, 20.047], [2.062, 9.204, 22.357], [8.226, 9.246, 18.304], [3.277, 2.489, 15.119], [0.606, 0.402, 20.349], [5.839, 3.966, 20.436], [5.715, 9.202, 18.647], [8.176, 7.505, 16.146], [8.634, 0.44, 15.937], [8.521, 7.504, 20.291], [9.544, 2.149, 20.013], [0.949, 0.454, 22.646], [8.786, 2.204, 23.747], [10.081, 3.959, 24.115], [10.035, 2.211, 22.161], [8.294, 5.971, 18.323], [7.641, 7.454, 24.171], [0.95, 7.454, 22.643], [8.785, 9.204, 23.746], [2.39, 7.452, 24.169], [10.034, 9.213, 22.16], [10.034, 5.713, 22.16], [6.83, 7.374, 14.695], [0.602, 2.318, 15.262], [2.656, 9.281, 18.752], [1.89, 0.691, 18.685], [2.062, 5.703, 22.357], [7.004, 0.394, 18.88], [6.2, 7.454, 22.645], [9.046, 3.936, 16.406], [6.199, 0.453, 22.645], [0.625, 7.417, 20.516], [7.313, 5.703, 22.359], [10.081, 7.459, 24.116], [2.891, 5.295, 18.672], [3.535, 2.203, 23.747], [4.785, 2.21, 22.163], [4.83, 3.958, 24.118], [4.831, 0.456, 24.117], [4.784, 5.713, 22.162], [3.379, 7.373, 20.165], [3.391, 3.999, 20.716], [2.775, 7.203, 16.941], [9.636, 9.224, 16.72], [1.861, 2.114, 12.976], [5.636, 2.335, 10.538], [3.061, 5.34, 15.263], [1.819, 3.837, 14.34], [0.869, 4.122, 20.306], [8.291, 1.84, 18.337], [5.314, 6.796, 15.718], [1.746, 7.18, 14.919], [0.325, 5.926, 18.243], [4.127, 5.814, 16.766], [1.098, 9.869, 12.321], [9.591, 5.813, 16.602], [2.805, 2.648, 18.776], [9.069, 10.085, 13.353], [1.962, 0.691, 15.232], [2.03, 9.276, 14.894], [3.209, 0.781, 16.913], [0.125, 7.675, 15.966], [6.486, 9.246, 14.3], [9.67, 2.119, 16.733], [4.62, 2.119, 16.495]]}, "run_times": ["melt and quench of 2 cells with the learned potential PET-MAD, 64 runs (169 atoms): 3,575 to 5,745 s each on 4 vCPUs (AMD EPYC).", "r²SCAN relaxation, 128 runs (169 atoms): 101 to 1,097 s each on 16 vCPUs (AMD EPYC, Intel Xeon).", "HSE06 single point, 4 runs (169 atoms): 649 to 826 s each on 16 vCPUs (AMD EPYC, Intel Xeon)."]}